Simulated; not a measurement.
{"material": "Cu(001) on IrO₂(100) (rutile structure)", "family": "metal films on metallic oxides", "design": {"metal": "Cu(001)", "substrate": "IrO2(100)"}, "interface": "Cu(001) on IrO₂(100) (rutile structure)", "metal_structure": "fcc", "model": "A clean film on a clean face, at 0 K. It is strained to a common cell with at least six of its atoms to a layer, and never to a smaller one or a multiple of that, even where the two lattices match, so it usually meets the face at many different sites. The work of adhesion is the work to part them, or twice the metal's surface energy if that is less. The contact angle follows from it by the Young–Dupré equation.", "method": "r²SCAN+rVV10 with PAW at 450 eV, in the DFT code. The learned potential PET-MAD searched for the face's reconstruction and the film's placing, and DFT relaxed the lowest that it found, with the ceramic's lower half held and the film's outer layers rigid. There is no dipole correction. Each material's crystal and surface energy, and an insulator's band edges, were calculated once beforehand, and aren't among this design's timed runs.", "check_against_measurements": {"summary": "No measurement of wetting was found for these crystals, so the values are unchecked. On insulating oxides and halides, the same method's changes were 0.73 J/m² off, against 0.84 for predicting none.", "properties": {}}, "known_limit": "There is no Hubbard U, and no spin unless the metal is a magnet, so the oxide's metal ions at the cut face may be poorly described.", "work_of_adhesion_J_per_m2": 2.63, "work_to_part_J_per_m2": 2.63, "work_to_part_before_sides_relax_J_per_m2": 3.24, "work_to_part_by_PET_MAD_J_per_m2": 1.83, "given_back_as_sides_relax_J_per_m2": {"film": 0.13, "ceramic": 0.48}, "contact_angle_degrees": 72, "metal_surface_energy_J_per_m2": 2.02, "ceramic_surface_energy_mean_of_both_faces_J_per_m2": 2.69, "first_layer_above_highest_ceramic_atom_angstrom": 1.5, "first_layer_to_nearest_ceramic_atom": {"Cu–O": {"least_angstrom": 1.85, "mean_angstrom": 2.23, "film_atoms": 9, "film_atoms_near_the_least": 6, "near_means_within_angstrom": 0.35}, "Cu–Ir": {"least_angstrom": 2.5, "mean_angstrom": 2.78, "film_atoms": 9, "film_atoms_near_the_least": 5, "near_means_within_angstrom": 0.35}}, "in_the_top_angstrom_of_a_cell_of_the_bare_face": "1 O and 1 Ir", "area_angstrom2": 56.5, "film_principal_strains": [0.0249, -0.0334], "angle_as_laid_between_film_shortest_in_plane_bond_and_face_shortest_repeat_degrees": 35.3, "k_mesh": [4, 4, 1], "crystals": ["IrO₂ is indexed in P42/mnm, with a = 4.473 Å, c = 3.159 Å, as DFT relaxed it. It started from the Crystallography Open Database's entry 2101854, which PET-MAD relaxed first."], "structure_relaxed_by_PET_MAD": {"cell_angstrom": [[-4.473, 6.318, 0.0], [-4.473, -6.318, 0.0], [0.0, 0.0, 26.456]], "elements": ["O", "O", "O", "O", "Ir", "Ir", "Ir", "Ir", "O", "O", "O", "O", "O", "O", "O", "O", "Ir", "Ir", "Ir", "Ir", "O", "O", "O", "O", "O", "O", "O", "O", "Ir", "Ir", "Ir", "Ir", "O", "O", "O", "O", "O", "O", "O", "O", "Ir", "Ir", "Ir", "Ir", "O", "O", "O", "O", "Cu", "Cu", "Cu", "Cu", "Cu", "Cu", "Cu", "Cu", "Cu", "Cu", "Cu", "Cu", "Cu", "Cu", "Cu", "Cu", "Cu", "Cu", "Cu", "Cu", "Cu", "Cu", "Cu", "Cu", "Cu", "Cu", "Cu", "Cu", "Cu", "Cu", "Cu", "Cu", "Cu", "Cu", "Cu", "Cu"], "positions_angstrom": [[-2.95, 3.156, 5.5], [-2.95, -0.003, 5.5], [-7.423, -0.003, 5.5], [-2.95, -3.162, 5.5], [-6.742, -1.583, 6.424], [-2.269, 1.576, 6.424], [-6.742, 1.576, 6.424], [-2.269, -1.583, 6.424], [-5.797, -3.162, 7.242], [-1.324, -0.002, 7.242], [-5.797, -0.002, 7.242], [-5.797, 3.157, 7.242], [-3.548, 4.738, 7.863], [-3.548, 1.579, 7.863], [-3.548, -4.739, 7.863], [-3.548, -1.58, 7.863], [-4.473, -3.16, 8.658], [-4.473, 6.318, 8.658], [-4.473, -0.0, 8.658], [-4.473, 3.159, 8.658], [-5.329, -1.58, 9.526], [-5.329, -4.739, 9.526], [-5.329, 1.58, 9.526], [-5.329, 4.739, 9.526], [-3.127, 3.163, 10.091], [-3.119, -0.004, 10.087], [-7.609, 0.003, 10.099], [-3.127, -3.162, 10.094], [-6.705, -1.573, 10.944], [-2.213, 1.581, 10.929], [-6.705, 1.583, 10.951], [-2.21, -1.582, 10.937], [-5.779, -3.158, 11.695], [-1.3, -0.006, 11.716], [-5.782, 0.007, 11.705], [-5.773, 3.159, 11.717], [-3.497, 4.752, 12.444], [-3.491, 1.572, 12.386], [-3.507, -4.737, 12.452], [-3.477, -1.599, 12.416], [-4.437, -3.15, 13.202], [0.034, 0.006, 13.244], [-4.41, -0.017, 13.142], [-4.402, 3.134, 13.186], [-5.469, -1.552, 13.829], [-5.534, -4.681, 13.935], [-5.39, 1.558, 13.889], [-5.374, 4.713, 14.021], [-7.389, -0.331, 15.463], [-9.303, 1.056, 15.614], [-11.49, 2.352, 15.178], [-5.988, 1.758, 15.639], [-7.923, 3.156, 15.57], [-9.913, 4.526, 15.668], [-8.805, -2.393, 15.568], [-6.57, 5.214, 15.446], [-8.437, 6.663, 15.607], [-7.16, -2.12, 17.354], [-9.144, -0.695, 17.356], [-11.139, 0.692, 17.312], [-5.683, -0.006, 17.392], [-7.65, 1.403, 17.385], [-9.675, 2.778, 17.375], [-4.138, 2.143, 17.322], [-6.155, 3.525, 17.364], [-8.146, 4.913, 17.37], [-7.405, -0.353, 19.176], [-9.393, 1.051, 19.176], [-11.382, 2.456, 19.176], [-5.914, 1.754, 19.176], [-7.902, 3.158, 19.176], [-9.89, 4.562, 19.176], [-8.896, -2.459, 19.176], [-6.411, 5.264, 19.176], [-8.399, 6.668, 19.176], [-7.157, -2.108, 20.956], [-9.145, -0.704, 20.956], [-11.133, 0.7, 20.956], [-5.666, -0.002, 20.956], [-7.654, 1.402, 20.956], [-9.642, 2.806, 20.956], [-4.175, 2.104, 20.956], [-6.163, 3.508, 20.956], [-8.151, 4.912, 20.956]]}, "structure_relaxed_by_DFT": {"cell_angstrom": [[-4.473, 6.318, 0.0], [-4.473, -6.318, 0.0], [0.0, 0.0, 26.456]], "elements": ["O", "O", "O", "O", "Ir", "Ir", "Ir", "Ir", "O", "O", "O", "O", "O", "O", "O", "O", "Ir", "Ir", "Ir", "Ir", "O", "O", "O", "O", "O", "O", "O", "O", "Ir", "Ir", "Ir", "Ir", "O", "O", "O", "O", "O", "O", "O", "O", "Ir", "Ir", "Ir", "Ir", "O", "O", "O", "O", "Cu", "Cu", "Cu", "Cu", "Cu", "Cu", "Cu", "Cu", "Cu", "Cu", "Cu", "Cu", "Cu", "Cu", "Cu", "Cu", "Cu", "Cu", "Cu", "Cu", "Cu", "Cu", "Cu", "Cu", "Cu", "Cu", "Cu", "Cu", "Cu", "Cu", "Cu", "Cu", "Cu", "Cu", "Cu", "Cu"], "positions_angstrom": [[-2.95, 3.156, 5.5], [-2.95, -0.003, 5.5], [-7.423, -0.003, 5.5], [-2.95, -3.162, 5.5], [-6.742, -1.583, 6.424], [-2.269, 1.576, 6.424], [-6.742, 1.576, 6.424], [-2.269, -1.583, 6.424], [-5.797, -3.162, 7.242], [-1.324, -0.002, 7.242], [-5.797, -0.002, 7.242], [-5.797, 3.157, 7.242], [-3.548, 4.738, 7.863], [-3.548, 1.579, 7.863], [-3.548, -4.739, 7.863], [-3.548, -1.58, 7.863], [-4.473, -3.16, 8.658], [-4.473, 6.318, 8.658], [-4.473, -0.0, 8.658], [-4.473, 3.159, 8.658], [-5.329, -1.58, 9.526], [-5.329, -4.739, 9.526], [-5.329, 1.58, 9.526], [-5.329, 4.739, 9.526], [-3.123, 3.158, 10.095], [-3.116, -0.006, 10.091], [-7.605, 0.002, 10.1], [-3.124, -3.159, 10.096], [-6.706, -1.578, 10.93], [-2.214, 1.577, 10.919], [-6.712, 1.582, 10.937], [-2.216, -1.583, 10.927], [-5.757, -3.162, 11.658], [-1.289, -0.01, 11.687], [-5.762, 0.007, 11.65], [-5.764, 3.158, 11.677], [-3.484, 4.749, 12.418], [-3.48, 1.569, 12.366], [-3.501, -4.734, 12.433], [-3.464, -1.592, 12.41], [-4.428, -3.148, 13.189], [0.053, 0.001, 13.209], [-4.411, -0.019, 13.112], [-4.402, 3.129, 13.139], [-5.522, -1.55, 13.739], [-5.532, -4.694, 13.888], [-5.438, 1.56, 13.788], [-5.375, 4.71, 13.967], [-7.376, -0.356, 15.363], [-9.292, 1.076, 15.569], [-11.448, 2.399, 15.172], [-5.974, 1.744, 15.555], [-7.888, 3.159, 15.494], [-9.849, 4.551, 15.574], [-8.851, -2.412, 15.535], [-6.55, 5.24, 15.402], [-8.42, 6.676, 15.54], [-7.147, -2.119, 17.242], [-9.135, -0.687, 17.269], [-11.128, 0.712, 17.231], [-5.678, -0.008, 17.3], [-7.639, 1.404, 17.3], [-9.658, 2.801, 17.287], [-4.14, 2.14, 17.249], [-6.154, 3.526, 17.28], [-8.133, 4.927, 17.299], [-7.4, -0.345, 19.077], [-9.388, 1.059, 19.077], [-11.376, 2.464, 19.077], [-5.909, 1.762, 19.077], [-7.897, 3.166, 19.077], [-9.885, 4.57, 19.077], [-8.891, -2.451, 19.077], [-6.406, 5.272, 19.077], [-8.394, 6.676, 19.077], [-7.152, -2.1, 20.857], [-9.14, -0.696, 20.857], [-11.128, 0.708, 20.857], [-5.661, 0.006, 20.857], [-7.649, 1.41, 20.857], [-9.637, 2.814, 20.857], [-4.17, 2.112, 20.857], [-6.158, 3.516, 20.857], [-8.146, 4.92, 20.857]]}, "run_times": ["search of a film's placings with PET-MAD (84 atoms): 59 s on 16 vCPUs (AMD EPYC).", "r²SCAN+rVV10 relaxation of a slab, 5 runs (36 to 84 atoms): 38 to 296 s each on 16 vCPUs (AMD EPYC)."]}